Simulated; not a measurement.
{"formula": "AgCd2GaSe4", "space_group": "Pmn2_1", "property": "surface energy and band edges", "of": {"face": "(0 1 0)", "termination": "Cd2Se2, with GaSe at 1.07 Å beneath it as cut"}, "method": {"name": "r²SCAN+rVV10 on a slab, with HSE06 for the band edges that are marked so", "program": "dft", "known_error": "In our tests on ten faces, ionisation energies were on average 0.4 eV off in HSE06 and 0.8 in r²SCAN, and up to 1.1 and 1.7 too low (MgO), and seven faces' affinities 0.3 and 0.4 eV off on average, and up to 0.9 and 1.2; the surface energy is untested."}, "notes": ["The band edges are the crystal's own, and leave out the face's states in the gap.", "The cut breaks 6.8 Cd–Se (2.65 Å) bonds per nm², for the two new faces together.", "The slab is bare and stoichiometric. A learned potential (PET-OMat) chose its cut and starting positions, from which r²SCAN+rVV10 relaxed it, with its middle held. A reconstruction may have been missed.", "The remaining notes are on the crystal's structure and ground state.", "r²SCAN+rVV10 puts Cu's and Ag's filled d levels too high, so such a compound's gap is typically 0.6 to 1.1 eV too narrow, and can close."], "values": {"surface_energy_J_per_m2": 0.41, "ionisation_energy_eV": 5.97, "electron_affinity_eV": 4.99, "ionisation_energy_hse06_eV": 6.32, "electron_affinity_hse06_eV": 4.78, "gap_at_face_eV": 0.88, "filled_surface_states_above_valence_top_eV": 0.1, "tensile_surface_stress_averaged_over_directions_N_per_m": 0.3, "outer_atoms_move_out_from_slab_middle_A": {"Se": 0.19, "Cd": -0.77}}, "structure": {"cell": {"a": 8.481, "b": 7.217, "c": 6.912}, "sites": [["Ag", "2a", 0, 0.1579, 0], ["Cd", "4b", 0.2466, 0.3252, 0.495], ["Ga", "2a", 0, 0.8228, 0.4997], ["Se", "2a", 0, 0.1367, 0.6183], ["Se", "2a", 0, 0.822, 0.1513], ["Se", "4b", 0.2369, 0.6744, 0.6128]], "relaxed_in": "r²SCAN+rVV10", "starting_structure": "a calculated one from the Open Quantum Materials Database", "slab": {"atoms": 48, "thickness_A": 21.7, "surface_cell": {"a": 6.91, "b": 8.48, "gamma": 90.0}}}, "ground_state": {"method": "r²SCAN+rVV10", "program": "dft", "energy_above_hull_meV_per_atom": 2, "magnetic_order": "none"}, "notes_on_the_results": {"notes": ["Another cut of this face gives 0.47 J/m²."]}, "run_times": {"this_property": ["The learned potential PET-OMat, first guess at the structure, which DFT may not use (16 atoms): 11 s on 4 vCPUs (AMD EPYC).", "The learned potential PET-OMat, screening and relaxations of candidate slabs, 3 runs (at most 128 atoms): from 44 s (1 face) to 7.8 min (14 faces) on 16 vCPUs (AMD EPYC), summing to 9.4 min.", "r²SCAN+rVV10 relaxation in a fixed cell, 8 runs (cell with vacuum): from 39 s (32 atoms, 12 k-points, 6 steps) to 2.1 min (48 atoms, 16 k-points, 5 steps) on 16 vCPUs (AMD EPYC), summing to 8.9 min.", "r²SCAN+rVV10 single point, 13 runs: from 13 s (32 atoms, 6 k-points, cell with vacuum) to 83 s (48 atoms, 20 k-points, cell with vacuum) on 16 vCPUs (AMD EPYC), summing to 9.8 min.", "r²SCAN+rVV10 single point, 3 runs: from 44 s (16 atoms, 80 k-points) to 50 s (32 atoms, 6 k-points, cell with vacuum) on 4 vCPUs (AMD EPYC), summing to 2.4 min.", "r²SCAN+rVV10 single point with band energies, 4 runs (48 atoms, cell with vacuum): from 99 s (15 k-points, bands at 14 k-points) to 2.6 min (20 k-points, bands at 20 k-points) on 16 vCPUs (AMD EPYC), summing to 8.5 min.", "r²SCAN+rVV10 single point with band energies, 2 runs (16 atoms, bands at 1 k-point): 26 s (32 k-points) and 33 s (54 k-points) on 4 vCPUs (AMD EPYC).", "HSE06 single point (16 atoms, 32 k-points): 36 s on 32 vCPUs (AMD EPYC).", "HSE06 single point, 4 runs (32 atoms, cell with vacuum): from 2.0 min to 3.0 min (both of those: 6 k-points) on 16 vCPUs (AMD EPYC), summing to 9.8 min.", "Together these used 13 vCPU-hours.", "These runs were for 4 cuts of its faces together."]}}